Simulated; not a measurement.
{"film": "amorphous InGaZnO₄ of low density (5.53 g/cm³)", "defect": "one added H", "series": "Added H atoms in amorphous InGaZnO₄ of low density (5.53 g/cm³), from site to site", "method": "Plane-wave PAW DFT in our DFT code, at the one k-point (¼, ¼, ¼) and at the film's own fixed lattice. r²SCAN found the structures, with the middle of a smooth cutoff at 330 eV in the searches and then at 540 eV. HSE06, DD-PBE0 and HISS are single points at those structures, at 510 eV. DD-PBE0 has 1/ε∞ = 0.292 of exact exchange, by the film's calculated ε∞, and HISS is a double range-separated hybrid. An even number of electrons was relaxed without spin, and then tested for a lower magnetic state in r²SCAN, but in the hybrids only at saddles with a narrow gap. \"HSE06, relaxed\" is no single point, but has each structure converged again in HSE06. At each charge DFT relaxed starting structures about the site, and for a full shell that stayed there a learned potential proposed more. The lowest form at the site was taken, which needn't be the lowest in the cell. Where hops were searched, it then settled, step by step, into any lower minimum that it reaches with its electrons kept, either over less than 0.2 eV or, if that minimum is no hop away, by a way no higher than its lowest hop. Values are for the settled form unless they say otherwise. H was searched throughout one sphere, of radius 3.5 Å about an O, so its forms lie at different places. At +1 it's a hydroxyl. At −1 it was searched as H⁻ on metal, and separately as a hydroxyl beside two electrons that metals trap within 4.2 Å of the H, and a level takes the lower of those in each method unless it says otherwise. That second search mostly began by drawing two metals together as the O between them made way. It had no learned potential, hops or settling, so how fast its form arises is unknown, and charge 0 wasn't started from it. A formation energy has the Fermi level at the conduction edge, counts O from ½O₂ and H from ½H₂ at rest, and has Kumagai and Oba's correction for a charge's images. A level (q/q′) is the Fermi level at which those charges tie. Levels are counted from the same method's conduction edge in the perfect cell, with its atoms at rest, so a negative one is in the gap and a positive one in the band. That edge is at Γ, from a 2×2×2 mesh. Electrons that spread over more than a quarter of the atoms are the band's, and give no value. Atoms' shares and charges, lengths and harmonic wavenumbers are r²SCAN's. A free energy adds the ideal gas and three modes for each atom that comes or goes, and no other change in the film's vibrations or edges. To see whether the glass itself had relaxed, each full shell's form was undone, with any missing O put back in the best of up to 25 holes. A form one hop away wasn't, and may include such a gain. It's the end of one of the lowest few hops, and others may end lower. In, Ga and Zn count as bonded to O within 2.65, 2.35 and 2.5 Å, and to H within 2.45, 2.2 and 2.25. A bond to O is broken or made if it passes that by 0.15 Å on both sides. Coordinates are in Å from the O, the vacant site, the H or the middle of two H.", "film's_making": "The film is modelled by 8 cubic, periodic and stoichiometric cells of 168 atoms, with no surface and no hydrogen of their own. A learned potential cooled each from a melt, at 10 K/ps from 1,900 to 700 K, in a swollen box that it then released, which left it less dense, with wider voids. r²SCAN relaxed the cells to zero pressure, though a cube keeps a shear stress of about 1 GPa, and aged them: it put a vacancy (neutral, and +2) or a proton at each O, or a hydride beside each metal atom, relaxed, undid that and relaxed again, and kept any form that was over 0.04 eV lower with no O–O or metal–metal bond. A wider search can still find lower ones. A sputtered or ALD film isn't made so, and its structure may differ.", "known_errors": "At 34 sites r²SCAN's search was repeated with twice the effort and another seed. Of their 60 forms, 49 kept their energy within 0.05 eV. Seven came out lower, by up to 0.4 eV (about 30% of r²SCAN's gap), and four higher, by up to 0.75. Forms in five compositions were relaxed again in cells eight times as large, in r²SCAN at the lower cutoff and with no new search. Some bare vacancies then gave their electrons to the band, and fell by 0.4 to 1.5 eV (30% of r²SCAN's gap or more), so the small cell can hold forms that a film wouldn't. They were all three neutral ones whose filled level lay within 0.3 eV of the conduction edge, three of 13 from there to 0.7, and seven of nine at +1 within 0.6, but none of 13 deeper forms. With electrons kept at the defect, 39 levels moved by 0.05 eV (root mean square; 4% of that gap), and 81 formation energies by 0.06, but 20 others, in which more than five atoms move over 0.5 Å, by 0.18 (15%). At the same structures, 16 r²SCAN levels differed in VASP by 0.04 eV, and 40 formation energies by 0.07 (root mean squares; 3 and 5% of the gap). From each method's conduction edge, 29 levels lay on average 0.57 eV higher in r²SCAN than in the RPA with G₀W₀'s edge, and 0.40 higher in HSE06 (19 and 14% of G₀W₀'s gap). DD-PBE0's and HISS's differed from the RPA's by 2 and 5% of it (root mean squares), though their gaps are 17% wider. Those tests were made before the hydroxyl was searched at −1. With about twice the starts its energy stayed within 0.05 eV at 17 of 24 sites, fell at six, by up to 0.3 eV (about 25% of r²SCAN's gap), and rose at one, by 0.4. A site then also starts from the whole cell's other minima, which lowered about one in eight, by a median of 0.3 eV and up to 1.2. Others may be missed by as much. In cells eight times as large, 20 forms with two electrons trapped beside one H were relaxed again too. Five of the nine whose filled level lay over r²SCAN's conduction edge or within 0.3 eV of it gave them to the band, but none of 11 deeper ones. With their electrons kept, their levels moved by 0.05 eV (root mean square; 3% of r²SCAN's gap). With the hydroxyl, 13 r²SCAN levels differed in VASP by 0.02 eV (2% of the gap), and 11 lay on average 0.57 eV over the RPA's, HSE06's 0.36 over, DD-PBE0's 0.04 under and HISS's 0.06 over (19, 12, 1 and 2% of G₀W₀'s gap). The correction for images puts its whole charge at the H, which by a model of two point charges lowers its level by about 0.02 eV.", "lab_check": "We found no measured thermodynamic level or formation energy of this defect in an amorphous film, so those and their trends with composition are unchecked. r²SCAN and HSE06 make H a shallow donor in crystalline ZnO, In₂O₃ and β-Ga₂O₃, as H or muonium is observed to be, while DD-PBE0 and HISS put its (+1/−1) level 0.3 eV under β-Ga₂O₃'s conduction edge. In dense amorphous InGaZnO₄ each method makes the lowest H⁺ stabler than the lowest H⁻ up to the conduction edge, in all eight cells, and in HSE06 no neutral atom was stable at any of 58 sites, as measured carriers and muons imply. A hydroxyl beside two trapped electrons, which was searched after that check, is stabler than the cell's lowest H⁺ at the edge in one of them in DD-PBE0 and HISS, and in none in r²SCAN or HSE06. With no bar set, H⁻'s filled level there (at the 50 or so sites where it stood out from the valence band) was on average 27% shallower in HSE06 than a measured state that grows with H but may be OH's, and 3 to 6% deeper in HISS and DD-PBE0. Five of hydrogen's harmonic wavenumbers in crystalline ZnO and In₂O₃ were 5.3% from measured ones in r²SCAN (root mean square, with the stretches' anharmonicity taken out), which just misses our bar of 5%. HSE06's gap of amorphous InGaZnO₄ is 21% under measured ones, and DD-PBE0's and HISS's are 8 to 9% over.", "cell": {"atoms": "In24 Ga24 Zn24 O96", "side_Å": 13.16, "film's_density_g/cm³": 5.53}, "site": "cell 4, site 141, an O that was chosen at random, apart from its cell's others", "cell's_gap_eV": {"r²SCAN": 1.46, "HSE06": 2.6, "DD-PBE0": 3.71, "HISS": 3.5, "HSE06, relaxed": 2.68}, "calculated_static_permittivity_in_the_correction": 11.0, "charges": [{"charge": "+1", "starting_structures": "49, of which 9 went to another place or bonding", "hydrogen_is": "a hydroxyl", "hydrogen": [{"nearest_O_Å": 0.996, "next_O_Å": 1.62, "between_those_O_Å": 2.57, "nearest_O's_metals": "In at 2.09 Å (5 O), In at 2.14 Å (6 O), In at 2.52 Å (7 O)", "Bader_charge_e": 0.63}], "from_the_chosen_site_Å": 3.43, "film's_change": {"furthest_move": "In by 1.03 Å", "move_over_0.5_Å": "1 In and 1 Zn", "bonds_broken": "2 In–O", "bonds_made": "1 In–O and 1 Zn–O"}, "atoms_within_3.5_Å_xyz": "H 0.00 0.00 0.00; O -0.21 -0.92 -0.30; O 0.17 1.61 -0.12; Zn 0.70 1.26 -2.07; O -0.70 -0.34 2.41; In -0.64 -2.19 1.31; In -1.80 -0.86 -1.74; In -1.71 2.03 0.70; Ga 1.68 2.18 0.82; O 2.02 -0.22 -2.10; O -2.83 0.75 -0.73; In 1.69 -2.27 -1.27; O 2.79 -1.49 0.35; O -0.71 0.36 -3.18; O 2.21 1.24 2.31; O -0.04 -2.25 -2.58", "H's_wavenumbers_cm⁻¹": [3088, 1090, 995], "formation_energy_eV": {"r²SCAN": -0.97, "HSE06": -0.72, "DD-PBE0": -0.25, "HISS": -0.33, "HSE06, relaxed": -0.7}, "of_which_the_images'_correction_in_r²SCAN_eV": 0.13, "to_add_for_a_free_energy_eV": {"for its H, against 0.05 bar of H₂": {"100 °C": 0.44}}}, {"charge": "0", "searched_without": "any start from the hydroxyl beside trapped electrons, which with one electron may be a form too, and the lowest", "starting_structures": "2, of which 1 trapped their charge elsewhere in the film and 1 gave electrons to the conduction band", "no_form": "r²SCAN found none here, and the hybrids weren't tried."}, {"charge": "−1", "searched_as": "H⁻ on metal", "starting_structures": "45, of which 8 gave electrons to the conduction band and 3 went to another place or bonding", "hydrogen_is": "H on metal", "hydrogen": [{"nearest_O_Å": 2.604, "its_metals": "Zn at 1.63 Å (3 O), Zn at 1.71 Å (3 O)", "Bader_charge_e": -0.41}], "from_the_chosen_site_Å": 3.26, "film's_change": {"furthest_move": "O by 1.32 Å", "move_over_0.5_Å": "1 O", "bonds_broken": "2 Zn–O", "bonds_made": "1 Zn–O"}, "atoms_within_3.5_Å_xyz": "H 0.00 0.00 0.00; Zn -1.22 -0.61 0.90; Zn 0.06 -0.71 -1.56; Zn -0.58 2.05 1.39; O -1.38 2.17 -0.40; O 0.93 0.81 -2.39; O 1.14 -2.23 -1.18; O -0.92 0.31 2.63; Zn 0.06 2.36 -1.63; O -1.20 -2.49 0.82; O -2.94 -0.68 -0.13; Zn -2.72 0.99 -1.24; O -1.54 -1.24 -2.54; O 1.88 -0.26 2.67; O 1.06 2.72 1.93", "H's_wavenumbers_cm⁻¹": [1582, 1087, 618], "highest_filled_Kohn–Sham_level_with_over_8%_on_H,_where_near_or_over_the_valence_edge_eV": {"r²SCAN": -1.3, "HSE06": -2.36, "DD-PBE0": -3.42, "HISS": -3.16, "HSE06, relaxed": -2.37}, "formation_energy_eV": {"r²SCAN": 0.77, "HSE06": 0.61, "DD-PBE0": 0.12, "HISS": 0.15, "HSE06, relaxed": 0.57}, "of_which_the_images'_correction_in_r²SCAN_eV": 0.12, "to_add_for_a_free_energy_eV": {"for its H, against 0.05 bar of H₂": {"100 °C": 0.32, "250 °C": 0.44}}}, {"charge": "−1", "searched_as": "a hydroxyl beside two trapped electrons", "starting_structures": "97, of which 38 gave electrons to the conduction band, 33 went to another place or bonding and 1 trapped their charge elsewhere in the film. The structure given was relaxed from a minimum of another search in this cell", "hydrogen_is": "a hydroxyl", "hydrogen": [{"nearest_O_Å": 0.997, "next_O_Å": 1.7, "between_those_O_Å": 2.66, "nearest_O's_metals": "Zn at 1.93 Å (4 O), Zn at 1.97 Å (4 O), Zn at 2.41 Å (5 O)", "Bader_charge_e": 0.64}], "trapped_electrons": {"of_the_highest_filled_level": "In with 4 O has 20% (and gains 0.68 e), Zn with 3 O has 20% (and gains 0.42 e)", "closest_of_those_metals": "In–Zn at 2.55 Å, against 3.06 in the perfect film"}, "from_the_chosen_site_Å": 3.28, "film's_change": {"furthest_move": "O by 2.56 Å", "move_over_0.5_Å": "8 O, 4 Zn, 1 In and 2 Ga", "bonds_broken": "2 In–O, 1 Ga–O and 7 Zn–O", "bonds_made": "1 In–O, 1 Ga–O and 5 Zn–O"}, "atoms_within_3.5_Å_xyz": "H 0.00 0.00 0.00; O -0.77 0.00 0.64; O 0.91 -0.34 -1.40; Zn 0.04 -1.97 -1.31; Zn -0.52 1.08 2.22; Zn -1.45 -1.48 1.73; Zn -2.92 0.17 -0.42; Zn -1.38 1.95 -1.91; O 0.67 3.22 -0.15; O -2.53 2.10 -0.35; O -1.73 -2.32 -1.85; O 1.09 -3.26 -0.40; Ga 2.32 -0.53 -2.51", "H's_wavenumbers_cm⁻¹": [3062, 1091, 878], "trapped_electrons'_Kohn–Sham_level_eV": {"r²SCAN": -0.25, "HSE06": -0.84, "DD-PBE0": -1.8, "HISS": -1.32, "HSE06, relaxed": -0.99}, "formation_energy_eV": {"r²SCAN": 0.77, "HSE06": 0.5, "DD-PBE0": 0.03, "HISS": 0.17, "HSE06, relaxed": 0.46}, "of_which_the_images'_correction_in_r²SCAN_eV": 0.1, "relaxed_at_+1,_in_r²SCAN_at_the_lower_cutoff": {"over_the_form_given_at_+1_eV": 0.4, "film's_furthest_atom_from_its_first_place_Å": 2.96}}], "level_(+1/−1)_from_the_conduction_edge_eV": {"r²SCAN": 0.87, "HSE06": 0.61, "DD-PBE0": 0.14, "HISS": 0.24, "HSE06, relaxed": 0.58}, "that_level_with_each_form_at_−1_eV": {"searched as H⁻ on metal": {"r²SCAN": 0.87, "HSE06": 0.67, "DD-PBE0": 0.19, "HISS": 0.24, "HSE06, relaxed": 0.63}, "searched as a hydroxyl beside two trapped electrons": {"r²SCAN": 0.87, "HSE06": 0.61, "DD-PBE0": 0.14, "HISS": 0.25, "HSE06, relaxed": 0.58}}, "stable_charge_at_the_conduction_edge,_before_any_hop": {"r²SCAN": "+1", "HSE06": "+1", "DD-PBE0": "+1", "HISS": "+1", "HSE06, relaxed": "+1"}, "those_methods_agree_on_it": true, "notes": ["In the first form at −1, the film doesn't go back once the defect is undone, but in r²SCAN stays 0.23 eV over where it began.", "In the second form at −1, in r²SCAN, the highest filled level lies over the conduction edge or within 0.3 eV of it, so in a larger cell the band may take its electrons.", "In the second form at −1, the film doesn't go back once the defect is undone, but in r²SCAN stays 0.60 eV over where it began."], "note_on_the_runs": "A run of rough relaxations has up to four, with the time of all and the steps of the longest.", "run_times": ["rough r²SCAN relaxations of a search, in our DFT code, 30 runs (168 to 169 atoms): 54 to 553 s each on 8 vCPUs (AMD EPYC, Intel Xeon).", "relaxations with a learned potential, and not DFT, 2 runs (169 atoms): 5 to 6 s each on one shared H100.", "r²SCAN relaxation and single point, in our DFT code, 6 runs (168 to 169 atoms): 239 to 383 s each on 8 vCPUs (AMD EPYC, AMD EPYC 9755).", "single points in HSE06, DD-PBE0, HISS, with the search for lower states, in our DFT code, 3 runs (168 to 169 atoms): 38 to 54 s each on one H200.", "HSE06 relaxation and single point, in our DFT code, 3 runs (168 to 169 atoms): 22 to 31 s each on one H200.", "r²SCAN force constants by finite differences, in our DFT code, 3 runs (169 atoms): 268 to 660 s each on 8 vCPUs (AMD EPYC, AMD EPYC 9755).", "the molecule H₂ in each method, in our DFT code (2 atoms): 53 s on one H200.", "rough r²SCAN relaxations of a search, in our DFT code, 27 runs (168 to 169 atoms): 143 to 1,820 s each on 4 vCPUs (AMD EPYC, AMD EPYC 9755, Intel Xeon).", "single points in HSE06, DD-PBE0, HISS, with the search for lower states, in our DFT code (169 atoms): 44 s on one H100.", "HSE06 relaxation and single point, in our DFT code (169 atoms): 29 s on one H100.", "single points in r²SCAN, HSE06, DD-PBE0, HISS, with the search for lower states, in our DFT code (168 atoms): 142 s on one H200.", "single points in HSE06, with the search for lower states, in our DFT code (168 atoms): 42 s on one H200."]}